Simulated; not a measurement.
{"formula": "MgMnGe", "space_group": "P4/nmm", "property": "vacancy", "of": {"defect": "Mg vacancy", "charge": 0}, "method": {"name": "r²SCAN supercell, relaxed in a fixed cell", "program": "dft", "known_error": "In 25 pure metals the vacancy's energy was 0.3 eV from the measured one on average and up to 1.1 eV off; no alloy or metallic compound was checked, and of magnetic compounds only two oxides, whose O vacancies were 0.3 and 0.9 eV too high."}, "notes": ["It is in an antiferromagnetic supercell of 48 atoms that repeats every 10.4 Å.", "In the compound the chemical potential of Mg is at most its element's, and wherever it is lower, the vacancy costs less by as much.", "The remaining notes are on the crystal's structure and ground state.", "r²SCAN can give a metal moments that are too large, or that the real one lacks, and can choose the wrong order.", "r²SCAN's large moments on Mn made several metals' volumes over 5% too large in our tests."], "values": {"formation_energy_with_its_atom_put_in_its_element_eV": 1.67, "the_same_with_no_atom_moved_eV": 1.73, "element_as": "hcp Mg (space group P6_3/mmc)", "change_of_net_moment_muB": 0.0}, "structure": {"origin_choice": 2, "cell": {"a": 4.012, "c": 6.538}, "sites": [["Mg", "2c", 0.25, 0.25, 0.3377], ["Mn", "2a", 0.75, 0.25, 0], ["Ge", "2c", 0.25, 0.25, 0.7556]], "relaxed_in": "r²SCAN", "starting_structure": "a measured one from the Crystallography Open Database"}, "ground_state": {"method": "r²SCAN", "program": "dft", "energy_above_hull_meV_per_atom": 0, "magnetic_order": "antiferromagnetic"}, "notes_on_the_results": {"notes": ["Relaxing moves the nearest atoms: 5 Ge by 0.03 Å outwards; 4 Mn by 0.03 Å inwards.", "A learned potential (PET-OMat) gave DFT its first guess, and found no other low minimum by pushing the atoms around this vacancy."]}, "run_times": {"this_property": ["The learned potential PET-OMat, relaxations of a supercell with a vacancy (47 atoms, 1 defect position): 26 s on 16 vCPUs (AMD EPYC).", "r²SCAN relaxation in a fixed cell, 2 runs (16 k-points, spin-polarised, 4 steps): 50 s (47 atoms) and 61 s (48 atoms) on 16 vCPUs (Intel Xeon).", "r²SCAN single point, 2 runs (6 atoms, spin-polarised): 6 s (128 k-points) and 23 s (1,536 k-points) on 4 vCPUs (AMD EPYC 9R45).", "r²SCAN single point, 2 runs (47 atoms, spin-polarised): 34 s (16 k-points) and 2.4 min (192 k-points) on 16 vCPUs.", "Together these used 86 vCPU-minutes.", "Its runs, timed or not, include those on the perfect crystal, but not any shared ones behind its element's energy."]}}